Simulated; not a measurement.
{"series": "the passivants of one O vacancy (at O203, a vacancy of O) in a stack of SiO₂ on Si(001) (model 3), by the passivant", "what_changes": "the passivant", "about": "These values are gathered from the members' own records, and the series may have further members that aren't given here. A pair of members is compared in the methods that have both. The methods disagree on it if two put it in opposite orders, each by more than any stated margin, and it's otherwise too close to tell if one is within that margin. Signs are counted likewise. A percentage is null where the mean size is within the margin. Agreement between methods doesn't show that they're right.", "quantities": [{"quantity": "the binding energy against the free atoms or radicals, in eV, with the Fermi level at mid-gap in Si", "methods_and_checks": ["Plane-wave PAW DFT, with waves that fade out about a cutoff of 510 eV and end at 561, the one k-point (¼, ¼, ¼) and 0.01 eV of Gaussian smearing. The meta-GGA r²SCAN and the screened hybrid HSE06 each relaxed all the atoms, at a fixed lattice. The learned potential PET-MAD proposed the forms. Each defect is in its lowest held charge, and a group such as OH is whole unless a note says otherwise. A layer's band edges are calculated apart, in the same functional on a k-mesh, and lined up by the potential at its inner atoms. They are the bulk material's, and lack a thin layer's confinement, though a monolayer's are those of the lone sheet. A crystal's have r²SCAN's shift from spin–orbit coupling, which nothing else has, and a glass's lie in the tails of its bands. Against 10 measured activation energies of H₂'s reaction with dangling bonds and of the H's loss, with zero-point terms, HSE06 was 0.35 eV off on average (16% of their size). That missed our marks, but beat predicting no change between like cases. The others' mean misses were: HISS 0.36 eV (17%), r²SCAN 0.39 eV (18%). At the Si and Ge of a channel, its barriers counted from H₂ in the gas were on average 0.33 eV too low (21%), and its energies to free an H atom 0.48 eV too high (18%). Some of the measured barriers count from H₂ dissolved in the oxide, which could move that first error by 0.1 eV (6%) either way. Those are all in Si, SiGe, SiC or SiO₂, and no other material's, passivant's or step's energy was checked. r²SCAN's anharmonic X–H stretches were on average 2.6% from 12 measured ones, some of them on free surfaces. That failed our check, as it did no better between like cases than predicting no change. Against 10 measured levels of dangling bonds at Si and SiC under SiO₂, HSE06 was 0.58 eV off on average (28% of the gap). That failed our check, as it did no better between like cases than predicting no change. On Si its +1/0 levels were on average 0.31 eV too low (28%), and its 0/−1 levels 0.13 eV too high (12%). On SiC those of a C adatom over a second-layer C, which may not be the measured centre, were 2.01 eV too high (62%). Against 46 measured levels of main-group defects in bulk crystals, placed in the middle of such stacks' channels, HSE06 gave a value for 43, and was 0.13 eV off on average (7% of the gap). That missed our marks, but beat predicting no change between like cases. Against 24 measured levels of transition metals placed likewise, HSE06 was 0.18 eV off on average (13% of the gap). That passed our check. Against 9 measured levels in insulators, which are less surely assigned, HSE06 gave a value for 7, and was 0.54 eV off on average (8% of the insulator's calculated gap), mostly too low. That missed our marks, but beat predicting no change between like cases. Against 36 measured valence offsets at insulators, HSE06 was 0.73 eV off on average (36% of their size), mostly too low. That missed our marks, but beat predicting no change between like cases. HSE06's isotropic hyperfine couplings were a median of 22% from 9 measured ones. That missed our marks, but beat predicting no change between like cases. For SiO₂ on Si(001) (model 3), the HSE06 barrier for holes from Si into amorphous SiO₂, as a mean over its interfaces, is 0.69 eV (15%) under the median of 4 laboratories' measurements. For SiO₂ on Si(001) (model 3), the HSE06 barrier for electrons from the valence edge of Si into amorphous SiO₂, as a mean over its interfaces, is 0.55 eV (13%) under the median of 2 laboratories' measurements. On SiO₂ on Si(001) (model 3): The disorder of so small a cell leaves a built-in field of about 0.5 V/nm in the film, in HSE06, which shifts its levels with depth."], "members": [{"member": "2 H", "HSE06": 4.95, "HISS": 5.14, "r²SCAN": 5.19}, {"member": "F", "note": "In HSE06's charge 0 the passivant has left the defect's own atoms, and bonds to Si125. In HSE06's charge −1 the passivant has left the defect's own atoms, and bonds to Si125. With the passivant: In HSE06's charge 0 and −1 the defect's rebonding has left Si103 short of a bond, about 4 Å away and 0.9 Å into the Si from interface 1, Si(001) under SiO₂. In charge 0 an unpaired electron is centred there. A carrier on such an atom counts as staying at the defect, but the place given and the model of the images don't follow it there. ", "HSE06": 4.44, "HISS": 4.63, "r²SCAN": 4.75}, {"member": "H and OH", "HSE06": 6.4, "HISS": 6.65, "r²SCAN": 6.74}, {"member": "N", "note": "In HSE06's charge +1, 0 and −1 the passivated vacancy has moved or spread, by the test that the bare one has. Such a charge's energies and levels include that rearrangement.", "HSE06": 6.52, "HISS": 6.52, "r²SCAN": 6.69}], "agreement": {"margin": 0.05, "all methods": {"on_each_member's_sign": {"agree": 4, "disagree": 0}, "on_each_pair's_order": {"agree": 5, "disagree": 1}}, "HISS against HSE06": {"on_each_member's_sign": {"agree": 4, "disagree": 0}, "on_each_pair's_order": {"agree": 5, "disagree": 1}, "mean_difference": 0.157, "mean_absolute_difference_as_percent_of_the_mean_size": 2.8, "mean_absolute_difference_in_changes_between_members_as_percent_of_their_mean_size": 9.8}, "r²SCAN against HSE06": {"on_each_member's_sign": {"agree": 4, "disagree": 0}, "on_each_pair's_order": {"agree": 5, "disagree": 0, "too_close_to_tell": 1}, "mean_difference": 0.265, "mean_absolute_difference_as_percent_of_the_mean_size": 4.8, "mean_absolute_difference_in_changes_between_members_as_percent_of_their_mean_size": 7.5}}}, {"quantity": "the energy that passivation takes up, in eV, with atoms exchanged with their elements and the Fermi level at mid-gap in Si", "methods_and_checks": ["Plane-wave PAW DFT, with waves that fade out about a cutoff of 510 eV and end at 561, the one k-point (¼, ¼, ¼) and 0.01 eV of Gaussian smearing. The meta-GGA r²SCAN and the screened hybrid HSE06 each relaxed all the atoms, at a fixed lattice. The learned potential PET-MAD proposed the forms. Each defect is in its lowest held charge, and a group such as OH is whole unless a note says otherwise. A layer's band edges are calculated apart, in the same functional on a k-mesh, and lined up by the potential at its inner atoms. They are the bulk material's, and lack a thin layer's confinement, though a monolayer's are those of the lone sheet. A crystal's have r²SCAN's shift from spin–orbit coupling, which nothing else has, and a glass's lie in the tails of its bands. Against 10 measured activation energies of H₂'s reaction with dangling bonds and of the H's loss, with zero-point terms, HSE06 was 0.35 eV off on average (16% of their size). That missed our marks, but beat predicting no change between like cases. The others' mean misses were: HISS 0.36 eV (17%), r²SCAN 0.39 eV (18%). At the Si and Ge of a channel, its barriers counted from H₂ in the gas were on average 0.33 eV too low (21%), and its energies to free an H atom 0.48 eV too high (18%). Some of the measured barriers count from H₂ dissolved in the oxide, which could move that first error by 0.1 eV (6%) either way. Those are all in Si, SiGe, SiC or SiO₂, and no other material's, passivant's or step's energy was checked. r²SCAN's anharmonic X–H stretches were on average 2.6% from 12 measured ones, some of them on free surfaces. That failed our check, as it did no better between like cases than predicting no change. Against 10 measured levels of dangling bonds at Si and SiC under SiO₂, HSE06 was 0.58 eV off on average (28% of the gap). That failed our check, as it did no better between like cases than predicting no change. On Si its +1/0 levels were on average 0.31 eV too low (28%), and its 0/−1 levels 0.13 eV too high (12%). On SiC those of a C adatom over a second-layer C, which may not be the measured centre, were 2.01 eV too high (62%). Against 46 measured levels of main-group defects in bulk crystals, placed in the middle of such stacks' channels, HSE06 gave a value for 43, and was 0.13 eV off on average (7% of the gap). That missed our marks, but beat predicting no change between like cases. Against 24 measured levels of transition metals placed likewise, HSE06 was 0.18 eV off on average (13% of the gap). That passed our check. Against 9 measured levels in insulators, which are less surely assigned, HSE06 gave a value for 7, and was 0.54 eV off on average (8% of the insulator's calculated gap), mostly too low. That missed our marks, but beat predicting no change between like cases. Against 36 measured valence offsets at insulators, HSE06 was 0.73 eV off on average (36% of their size), mostly too low. That missed our marks, but beat predicting no change between like cases. HSE06's isotropic hyperfine couplings were a median of 22% from 9 measured ones. That missed our marks, but beat predicting no change between like cases. For SiO₂ on Si(001) (model 3), the HSE06 barrier for holes from Si into amorphous SiO₂, as a mean over its interfaces, is 0.69 eV (15%) under the median of 4 laboratories' measurements. For SiO₂ on Si(001) (model 3), the HSE06 barrier for electrons from the valence edge of Si into amorphous SiO₂, as a mean over its interfaces, is 0.55 eV (13%) under the median of 2 laboratories' measurements. On SiO₂ on Si(001) (model 3): The disorder of so small a cell leaves a built-in field of about 0.5 V/nm in the film, in HSE06, which shifts its levels with depth."], "members": [{"member": "2 H", "HSE06": -0.42, "HISS": -0.61, "r²SCAN": -0.52}, {"member": "F", "note": "In HSE06's charge 0 the passivant has left the defect's own atoms, and bonds to Si125. In HSE06's charge −1 the passivant has left the defect's own atoms, and bonds to Si125. With the passivant: In HSE06's charge 0 and −1 the defect's rebonding has left Si103 short of a bond, about 4 Å away and 0.9 Å into the Si from interface 1, Si(001) under SiO₂. In charge 0 an unpaired electron is centred there. A carrier on such an atom counts as staying at the defect, but the place given and the model of the images don't follow it there. ", "HSE06": -3.66, "HISS": -3.98, "r²SCAN": -3.9}, {"member": "H and OH", "HSE06": -3.74, "HISS": -4.15, "r²SCAN": -3.95}, {"member": "N", "note": "In HSE06's charge +1, 0 and −1 the passivated vacancy has moved or spread, by the test that the bare one has. Such a charge's energies and levels include that rearrangement.", "HSE06": -1.61, "HISS": -1.83, "r²SCAN": -1.9}], "agreement": {"margin": 0.05, "all methods": {"on_each_member's_sign": {"agree": 4, "disagree": 0}, "on_each_pair's_order": {"agree": 5, "disagree": 0, "too_close_to_tell": 1}}, "HISS against HSE06": {"on_each_member's_sign": {"agree": 4, "disagree": 0}, "on_each_pair's_order": {"agree": 6, "disagree": 0}, "mean_difference": -0.285, "mean_absolute_difference_as_percent_of_the_mean_size": 12.1, "mean_absolute_difference_in_changes_between_members_as_percent_of_their_mean_size": 6.3}, "r²SCAN against HSE06": {"on_each_member's_sign": {"agree": 4, "disagree": 0}, "on_each_pair's_order": {"agree": 5, "disagree": 0, "too_close_to_tell": 1}, "mean_difference": -0.21, "mean_absolute_difference_as_percent_of_the_mean_size": 8.9, "mean_absolute_difference_in_changes_between_members_as_percent_of_their_mean_size": 5.0}}}, {"quantity": "the level +2/0 with the passivant, in eV over the valence edge of Si", "methods_and_checks": ["Plane-wave PAW DFT, with waves that fade out about a cutoff of 510 eV and end at 561, the one k-point (¼, ¼, ¼) and 0.01 eV of Gaussian smearing. The meta-GGA r²SCAN and the screened hybrid HSE06 each relaxed all the atoms, at a fixed lattice. The learned potential PET-MAD proposed the forms. Each defect is in its lowest held charge, and a group such as OH is whole unless a note says otherwise. A layer's band edges are calculated apart, in the same functional on a k-mesh, and lined up by the potential at its inner atoms. They are the bulk material's, and lack a thin layer's confinement, though a monolayer's are those of the lone sheet. A crystal's have r²SCAN's shift from spin–orbit coupling, which nothing else has, and a glass's lie in the tails of its bands. Against 10 measured activation energies of H₂'s reaction with dangling bonds and of the H's loss, with zero-point terms, HSE06 was 0.35 eV off on average (16% of their size). That missed our marks, but beat predicting no change between like cases. The others' mean misses were: HISS 0.36 eV (17%), r²SCAN 0.39 eV (18%). At the Si and Ge of a channel, its barriers counted from H₂ in the gas were on average 0.33 eV too low (21%), and its energies to free an H atom 0.48 eV too high (18%). Some of the measured barriers count from H₂ dissolved in the oxide, which could move that first error by 0.1 eV (6%) either way. Those are all in Si, SiGe, SiC or SiO₂, and no other material's, passivant's or step's energy was checked. r²SCAN's anharmonic X–H stretches were on average 2.6% from 12 measured ones, some of them on free surfaces. That failed our check, as it did no better between like cases than predicting no change. Against 10 measured levels of dangling bonds at Si and SiC under SiO₂, HSE06 was 0.58 eV off on average (28% of the gap). That failed our check, as it did no better between like cases than predicting no change. On Si its +1/0 levels were on average 0.31 eV too low (28%), and its 0/−1 levels 0.13 eV too high (12%). On SiC those of a C adatom over a second-layer C, which may not be the measured centre, were 2.01 eV too high (62%). Against 46 measured levels of main-group defects in bulk crystals, placed in the middle of such stacks' channels, HSE06 gave a value for 43, and was 0.13 eV off on average (7% of the gap). That missed our marks, but beat predicting no change between like cases. Against 24 measured levels of transition metals placed likewise, HSE06 was 0.18 eV off on average (13% of the gap). That passed our check. Against 9 measured levels in insulators, which are less surely assigned, HSE06 gave a value for 7, and was 0.54 eV off on average (8% of the insulator's calculated gap), mostly too low. That missed our marks, but beat predicting no change between like cases. Against 36 measured valence offsets at insulators, HSE06 was 0.73 eV off on average (36% of their size), mostly too low. That missed our marks, but beat predicting no change between like cases. HSE06's isotropic hyperfine couplings were a median of 22% from 9 measured ones. That missed our marks, but beat predicting no change between like cases. For SiO₂ on Si(001) (model 3), the HSE06 barrier for holes from Si into amorphous SiO₂, as a mean over its interfaces, is 0.69 eV (15%) under the median of 4 laboratories' measurements. For SiO₂ on Si(001) (model 3), the HSE06 barrier for electrons from the valence edge of Si into amorphous SiO₂, as a mean over its interfaces, is 0.55 eV (13%) under the median of 2 laboratories' measurements. On SiO₂ on Si(001) (model 3): The disorder of so small a cell leaves a built-in field of about 0.5 V/nm in the film, in HSE06, which shifts its levels with depth."], "members": [{"member": "2 H", "HSE06": -0.53, "HISS": -0.43, "TASK": -0.97, "r²SCAN": -0.76}, {"member": "H and OH", "HSE06": -0.64, "HISS": -0.54, "TASK": -1.1, "r²SCAN": -0.86}], "agreement": {"margin": 0.05, "HISS against HSE06": {"on_each_member's_sign": {"agree": 2, "disagree": 0}, "on_each_pair's_order": {"agree": 1, "disagree": 0}, "mean_difference": 0.1, "mean_absolute_difference_as_percent_of_the_mean_size": 17.1, "mean_absolute_difference_in_changes_between_members_as_percent_of_their_mean_size": 0.0}, "TASK against HSE06": {"on_each_member's_sign": {"agree": 2, "disagree": 0}, "on_each_pair's_order": {"agree": 1, "disagree": 0}, "mean_difference": -0.45, "mean_absolute_difference_as_percent_of_the_mean_size": 76.9, "mean_absolute_difference_in_changes_between_members_as_percent_of_their_mean_size": 18.2}, "r²SCAN against HSE06": {"on_each_member's_sign": {"agree": 2, "disagree": 0}, "on_each_pair's_order": {"agree": 1, "disagree": 0}, "mean_difference": -0.225, "mean_absolute_difference_as_percent_of_the_mean_size": 38.5, "mean_absolute_difference_in_changes_between_members_as_percent_of_their_mean_size": 9.1}}}, {"quantity": "the level +1/0 with the passivant, in eV over the valence edge of Si", "methods_and_checks": ["Plane-wave PAW DFT, with waves that fade out about a cutoff of 510 eV and end at 561, the one k-point (¼, ¼, ¼) and 0.01 eV of Gaussian smearing. The meta-GGA r²SCAN and the screened hybrid HSE06 each relaxed all the atoms, at a fixed lattice. The learned potential PET-MAD proposed the forms. Each defect is in its lowest held charge, and a group such as OH is whole unless a note says otherwise. A layer's band edges are calculated apart, in the same functional on a k-mesh, and lined up by the potential at its inner atoms. They are the bulk material's, and lack a thin layer's confinement, though a monolayer's are those of the lone sheet. A crystal's have r²SCAN's shift from spin–orbit coupling, which nothing else has, and a glass's lie in the tails of its bands. Against 10 measured activation energies of H₂'s reaction with dangling bonds and of the H's loss, with zero-point terms, HSE06 was 0.35 eV off on average (16% of their size). That missed our marks, but beat predicting no change between like cases. The others' mean misses were: HISS 0.36 eV (17%), r²SCAN 0.39 eV (18%). At the Si and Ge of a channel, its barriers counted from H₂ in the gas were on average 0.33 eV too low (21%), and its energies to free an H atom 0.48 eV too high (18%). Some of the measured barriers count from H₂ dissolved in the oxide, which could move that first error by 0.1 eV (6%) either way. Those are all in Si, SiGe, SiC or SiO₂, and no other material's, passivant's or step's energy was checked. r²SCAN's anharmonic X–H stretches were on average 2.6% from 12 measured ones, some of them on free surfaces. That failed our check, as it did no better between like cases than predicting no change. Against 10 measured levels of dangling bonds at Si and SiC under SiO₂, HSE06 was 0.58 eV off on average (28% of the gap). That failed our check, as it did no better between like cases than predicting no change. On Si its +1/0 levels were on average 0.31 eV too low (28%), and its 0/−1 levels 0.13 eV too high (12%). On SiC those of a C adatom over a second-layer C, which may not be the measured centre, were 2.01 eV too high (62%). Against 46 measured levels of main-group defects in bulk crystals, placed in the middle of such stacks' channels, HSE06 gave a value for 43, and was 0.13 eV off on average (7% of the gap). That missed our marks, but beat predicting no change between like cases. Against 24 measured levels of transition metals placed likewise, HSE06 was 0.18 eV off on average (13% of the gap). That passed our check. Against 9 measured levels in insulators, which are less surely assigned, HSE06 gave a value for 7, and was 0.54 eV off on average (8% of the insulator's calculated gap), mostly too low. That missed our marks, but beat predicting no change between like cases. Against 36 measured valence offsets at insulators, HSE06 was 0.73 eV off on average (36% of their size), mostly too low. That missed our marks, but beat predicting no change between like cases. HSE06's isotropic hyperfine couplings were a median of 22% from 9 measured ones. That missed our marks, but beat predicting no change between like cases. For SiO₂ on Si(001) (model 3), the HSE06 barrier for holes from Si into amorphous SiO₂, as a mean over its interfaces, is 0.69 eV (15%) under the median of 4 laboratories' measurements. For SiO₂ on Si(001) (model 3), the HSE06 barrier for electrons from the valence edge of Si into amorphous SiO₂, as a mean over its interfaces, is 0.55 eV (13%) under the median of 2 laboratories' measurements. On SiO₂ on Si(001) (model 3): The disorder of so small a cell leaves a built-in field of about 0.5 V/nm in the film, in HSE06, which shifts its levels with depth."], "members": [{"member": "F", "note": "In HSE06's charge 0 the passivant has left the defect's own atoms, and bonds to Si125. In HSE06's charge −1 the passivant has left the defect's own atoms, and bonds to Si125. With the passivant: In HSE06's charge 0 and −1 the defect's rebonding has left Si103 short of a bond, about 4 Å away and 0.9 Å into the Si from interface 1, Si(001) under SiO₂. In charge 0 an unpaired electron is centred there. A carrier on such an atom counts as staying at the defect, but the place given and the model of the images don't follow it there. ", "HSE06": 0.45, "HISS": 0.66, "TASK": -0.17, "r²SCAN": 0.13}, {"member": "N", "note": "In HSE06's charge +1, 0 and −1 the passivated vacancy has moved or spread, by the test that the bare one has. Such a charge's energies and levels include that rearrangement.", "HSE06": 0.53, "HISS": 0.71, "TASK": 0.2, "r²SCAN": 0.26}], "agreement": {"margin": 0.05, "HISS against HSE06": {"on_each_member's_sign": {"agree": 2, "disagree": 0}, "on_each_pair's_order": {"agree": 0, "disagree": 0, "too_close_to_tell": 1}, "mean_difference": 0.195, "mean_absolute_difference_as_percent_of_the_mean_size": 39.8, "mean_absolute_difference_in_changes_between_members_as_percent_of_their_mean_size": 37.5}, "TASK against HSE06": {"on_each_member's_sign": {"agree": 1, "disagree": 1}, "on_each_pair's_order": {"agree": 1, "disagree": 0}, "mean_difference": -0.475, "mean_absolute_difference_as_percent_of_the_mean_size": 96.9, "mean_absolute_difference_in_changes_between_members_as_percent_of_their_mean_size": 362.5}, "r²SCAN against HSE06": {"on_each_member's_sign": {"agree": 2, "disagree": 0}, "on_each_pair's_order": {"agree": 1, "disagree": 0}, "mean_difference": -0.295, "mean_absolute_difference_as_percent_of_the_mean_size": 60.2, "mean_absolute_difference_in_changes_between_members_as_percent_of_their_mean_size": 62.5}}}, {"quantity": "the level 0/−1 with the passivant, in eV over the valence edge of Si", "methods_and_checks": ["Plane-wave PAW DFT, with waves that fade out about a cutoff of 510 eV and end at 561, the one k-point (¼, ¼, ¼) and 0.01 eV of Gaussian smearing. The meta-GGA r²SCAN and the screened hybrid HSE06 each relaxed all the atoms, at a fixed lattice. The learned potential PET-MAD proposed the forms. Each defect is in its lowest held charge, and a group such as OH is whole unless a note says otherwise. A layer's band edges are calculated apart, in the same functional on a k-mesh, and lined up by the potential at its inner atoms. They are the bulk material's, and lack a thin layer's confinement, though a monolayer's are those of the lone sheet. A crystal's have r²SCAN's shift from spin–orbit coupling, which nothing else has, and a glass's lie in the tails of its bands. Against 10 measured activation energies of H₂'s reaction with dangling bonds and of the H's loss, with zero-point terms, HSE06 was 0.35 eV off on average (16% of their size). That missed our marks, but beat predicting no change between like cases. The others' mean misses were: HISS 0.36 eV (17%), r²SCAN 0.39 eV (18%). At the Si and Ge of a channel, its barriers counted from H₂ in the gas were on average 0.33 eV too low (21%), and its energies to free an H atom 0.48 eV too high (18%). Some of the measured barriers count from H₂ dissolved in the oxide, which could move that first error by 0.1 eV (6%) either way. Those are all in Si, SiGe, SiC or SiO₂, and no other material's, passivant's or step's energy was checked. r²SCAN's anharmonic X–H stretches were on average 2.6% from 12 measured ones, some of them on free surfaces. That failed our check, as it did no better between like cases than predicting no change. Against 10 measured levels of dangling bonds at Si and SiC under SiO₂, HSE06 was 0.58 eV off on average (28% of the gap). That failed our check, as it did no better between like cases than predicting no change. On Si its +1/0 levels were on average 0.31 eV too low (28%), and its 0/−1 levels 0.13 eV too high (12%). On SiC those of a C adatom over a second-layer C, which may not be the measured centre, were 2.01 eV too high (62%). Against 46 measured levels of main-group defects in bulk crystals, placed in the middle of such stacks' channels, HSE06 gave a value for 43, and was 0.13 eV off on average (7% of the gap). That missed our marks, but beat predicting no change between like cases. Against 24 measured levels of transition metals placed likewise, HSE06 was 0.18 eV off on average (13% of the gap). That passed our check. Against 9 measured levels in insulators, which are less surely assigned, HSE06 gave a value for 7, and was 0.54 eV off on average (8% of the insulator's calculated gap), mostly too low. That missed our marks, but beat predicting no change between like cases. Against 36 measured valence offsets at insulators, HSE06 was 0.73 eV off on average (36% of their size), mostly too low. That missed our marks, but beat predicting no change between like cases. HSE06's isotropic hyperfine couplings were a median of 22% from 9 measured ones. That missed our marks, but beat predicting no change between like cases. For SiO₂ on Si(001) (model 3), the HSE06 barrier for holes from Si into amorphous SiO₂, as a mean over its interfaces, is 0.69 eV (15%) under the median of 4 laboratories' measurements. For SiO₂ on Si(001) (model 3), the HSE06 barrier for electrons from the valence edge of Si into amorphous SiO₂, as a mean over its interfaces, is 0.55 eV (13%) under the median of 2 laboratories' measurements. On SiO₂ on Si(001) (model 3): The disorder of so small a cell leaves a built-in field of about 0.5 V/nm in the film, in HSE06, which shifts its levels with depth."], "members": [{"member": "F", "note": "In HSE06's charge 0 the passivant has left the defect's own atoms, and bonds to Si125. In HSE06's charge −1 the passivant has left the defect's own atoms, and bonds to Si125. With the passivant: In HSE06's charge 0 and −1 the defect's rebonding has left Si103 short of a bond, about 4 Å away and 0.9 Å into the Si from interface 1, Si(001) under SiO₂. In charge 0 an unpaired electron is centred there. A carrier on such an atom counts as staying at the defect, but the place given and the model of the images don't follow it there. ", "HSE06": 1.09, "HISS": 1.42, "TASK": 0.9, "r²SCAN": 0.83}, {"member": "N", "note": "In HSE06's charge +1, 0 and −1 the passivated vacancy has moved or spread, by the test that the bare one has. Such a charge's energies and levels include that rearrangement.", "HSE06": 0.94, "HISS": 1.3, "TASK": 0.76, "r²SCAN": 0.71}], "agreement": {"margin": 0.05, "HISS against HSE06": {"on_each_member's_sign": {"agree": 2, "disagree": 0}, "on_each_pair's_order": {"agree": 1, "disagree": 0}, "mean_difference": 0.345, "mean_absolute_difference_as_percent_of_the_mean_size": 34.0, "mean_absolute_difference_in_changes_between_members_as_percent_of_their_mean_size": 20.0}, "TASK against HSE06": {"on_each_member's_sign": {"agree": 2, "disagree": 0}, "on_each_pair's_order": {"agree": 1, "disagree": 0}, "mean_difference": -0.185, "mean_absolute_difference_as_percent_of_the_mean_size": 18.2, "mean_absolute_difference_in_changes_between_members_as_percent_of_their_mean_size": 6.7}, "r²SCAN against HSE06": {"on_each_member's_sign": {"agree": 2, "disagree": 0}, "on_each_pair's_order": {"agree": 1, "disagree": 0}, "mean_difference": -0.245, "mean_absolute_difference_as_percent_of_the_mean_size": 24.1, "mean_absolute_difference_in_changes_between_members_as_percent_of_their_mean_size": 20.0}}}]}